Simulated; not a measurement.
{"formula": "MgSe", "space_group": "R3m", "property": "Raman spectrum", "method": {"name": "harmonic modes at Γ, from force constants by displacements in r²SCAN+rVV10, and Born charges and Raman tensors by perturbation theory in r²SCAN, with Placzek's formula for a powder's areas at 532 nm and 300 K, off resonance", "program": "The DFT code, with our own scripts for the modes, their symmetries and their areas", "known_error": "In our tests on 40 insulators, half of 110 measured Raman lines were met within 1.4%, and nine in ten within 7%; the line of largest area was the one that is measured strongest in 8 of 10 crystals (whose spectra we took from memory), and no efficiency was set against a measured one."}, "notes": ["Strongest means of largest area. Widths aren't calculated, and a narrow line may stand taller.", "Only a few kinds of bond are examined in naming a mode's motion, so it may also stretch others.", "Stability away from Γ wasn't calculated.", "The remaining notes are on the crystal's structure and ground state.", "The gap in r²SCAN+rVV10 is typically 20 to 30% too narrow, by our tests."], "values": {"lines_allowed_by_symmetry": 10, "strongest_line_cm-1": 271, "strongest_line_percent_of_area": 38, "strongest_line_efficiency_1e-9_per_cm_per_sr": 16, "total_efficiency_1e-9_per_cm_per_sr": 43, "lines": [{"frequency_cm-1": 51, "symmetry": "E", "area_percent_of_strongest": 9, "kinetic_energy_and_motion": "Se 77%, Mg 23%"}, {"frequency_cm-1": 53, "symmetry": "E", "area_percent_of_strongest": 7, "kinetic_energy_and_motion": "Se 77%, Mg 23%"}, {"frequency_cm-1": 141, "symmetry": "A1", "area_percent_of_strongest": "<1", "kinetic_energy_and_motion": "Se 88%"}, {"frequency_cm-1": 143, "symmetry": "A1", "area_percent_of_strongest": 4, "kinetic_energy_and_motion": "Se 88%"}, {"frequency_cm-1": 271, "symmetry": "A1", "area_percent_of_strongest": 100, "kinetic_energy_and_motion": "Mg 76%, Se 24%; stretches Mg–Se"}, {"frequency_cm-1": 274, "symmetry": "E", "area_percent_of_strongest": 62, "kinetic_energy_and_motion": "Mg 77%, Se 23%; stretches Mg–Se"}, {"frequency_cm-1": 276, "symmetry": "E", "area_percent_of_strongest": 26, "kinetic_energy_and_motion": "Mg 77%, Se 23%; stretches Mg–Se"}, {"frequency_cm-1": 278, "symmetry": "E", "area_percent_of_strongest": 58, "kinetic_energy_and_motion": "Mg 77%, Se 23%; stretches Mg–Se"}, {"frequency_cm-1": 314, "symmetry": "A1", "area_percent_of_strongest": "<1", "kinetic_energy_and_motion": "Mg 88%; stretches Mg–Se"}, {"frequency_cm-1": 318, "symmetry": "A1", "area_percent_of_strongest": 1, "kinetic_energy_and_motion": "Mg 88%; stretches Mg–Se"}], "optical_modes_by_where_symmetry_allows_them": {"Raman and infrared": "5A1 + 5E"}, "mean_electronic_permittivity": 4.24}, "measured": ["Measured on MgSe (rock salt, Fm-3m): electronic permittivity 5.9.", "Measured on MgSe (rock-salt, Fm-3m): electronic permittivity 5.95."], "structure": {"cell": {"a": 4.202, "c": 30.66}, "sites": [["Mg", "3a", 0, 0, 0], ["Mg", "3a", 0, 0, 0.2218], ["Mg", "3a", 0, 0, 0.4443], ["Se", "3a", 0, 0, 0.0838], ["Se", "3a", 0, 0, 0.3058], ["Se", "3a", 0, 0, 0.5281]], "relaxed_in": "r²SCAN+rVV10", "starting_structure": "a calculated one from the Alexandria database"}, "ground_state": {"method": "r²SCAN+rVV10", "program": "dft", "energy_above_hull_meV_per_atom": 20, "magnetic_order": "none"}, "notes_on_the_results": {"notes": ["In the vibration at 271 cm⁻¹, with the largest move of an atom taken as 0.1 Å, the first-order changes of length include −0.04 to +0.13 Å for Mg–Se (2.56 to 2.57 Å long).", "For the three strongest lines, the sites with at least 15% of the kinetic energy are: Mg2 (30%), Mg3 (25%) and Mg1 (21%) in the A1 line at 271 cm⁻¹; Mg1 (63%) and Se2 (19%) in the E line at 274 cm⁻¹; Mg2 (43%) and Mg3 (26%) in the E line at 278 cm⁻¹. An element's sites are numbered in the structure's order.", "Polar modes are given at their transverse frequencies, with only the Raman area that is scattered within about 15 cm⁻¹ of those. Their longitudinal and oblique waves scatter at other frequencies, up to 346 cm⁻¹, and are left out of the lines, the total and the shares.", "The remaining notes are on the crystal's structure and ground state.", "The crystal lies 20 meV per atom above another structure of this formula, a measured one (COD 9008673) in space group Fm-3m."]}, "run_times": {"this_property": ["r²SCAN+rVV10 finite-difference Γ-point phonons with their ground state (6 atoms, 100 k-points): 27 s on 16 vCPUs (AMD EPYC).", "r²SCAN DFPT permittivity and Born charges with their ground state (6 atoms, 100 k-points, further k-points of its own for the field's response): 33 s on 4 vCPUs (AMD EPYC).", "r²SCAN DFPT Raman tensors and χ⁽²⁾ with their ground state (6 atoms, 4×4×4 k-mesh, 7×7×7 k-mesh for the density and further k-points of its own for the field's response): 44 s on 16 vCPUs (AMD EPYC).", "Together these used 21 vCPU-minutes."]}}